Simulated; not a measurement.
{"material": "A free film of monoclinic (P2₁/c) HfO2 with (-111) faces, 8 layers of cations thick, with its lattice free, bare", "series": ["A free film of monoclinic (P2₁/c) HfO2 with (-111) faces, 8 layers of cations thick, bare. What changes is the strain.", "A free film of monoclinic (P2₁/c) HfO2 with (-111) faces, with its lattice free, bare. What changes is the thickness.", "A free film of a compound in the phase monoclinic (P2₁/c) with (-111) faces, 8 layers of cations thick, with its lattice free, bare. What changes is the compound.", "A free film of HfO2 with faces that come from the fluorite cube's {111}, 8 layers of cations thick, with its lattice free, bare. What changes is the phase and its face."], "method": "Plane-wave PAW DFT in VASP 6.6.1, with static nuclei and a 600 eV cutoff, on a neutral periodic film of Hf32O64 with 14 Å of vacuum and a dipole correction. It was cut from the crystal's r²SCAN+rVV10 structure (indexed on a cell of 5.087, 5.183 and 5.249 Å at 90.0°, 99.3° and 90.0°), with a face of 6.693 × 7.262 Å at 63.7°. Energies are on a 1×2 k-mesh that is shifted off Γ. Levels are on a 2×2 one with Γ, which can miss a band's edge, and so are HSE06's energies, as differences from r²SCAN+rVV10's. One-shot HSE06 is HSE06's energy and levels on r²SCAN+rVV10's orbitals, without self-consistency. There is no vibrational energy, substrate or electrode. It began as the film that was found at that lattice with the help of the learned potential PET-MAD, whose search is in its own record, and r²SCAN+rVV10 then relaxed its atoms and its face's cell, with steps from PET-MAD. Areas are those before that, and its bonds are compared with the crystal's with that strain undone. Every atom was free, with no symmetry. The other functionals' values are single points on that structure and on its crystal's. By our own marks, a film keeps its phase if at most a twentieth of its middle layers' bonds break, as few are new, and as vectors they lie within 0.42 Å of the crystal's on average. A bond that moves by over 1.2 Å counts as broken.", "known_errors": ["r²SCAN+rVV10's bare surface energies, as means over Wulff shapes, against 17 measured on oxides, nearly all by calorimetry on powders: 28% off on average (our mark is 25%), and 7 are too large in size; the changes between them are 79% off (mark 50%), and 37 of 49 go the right way. This missed our marks. The measurements disagree too: monoclinic ZrO2 has 3.45 J/m² by its heat of solution (Radha et al., 2009), and 1.93 by that of adsorbing water (Drazin and Castro, 2015).", "r²SCAN+rVV10's shifts of the outer atoms, against 18 from diffraction on TiO2, Al2O3, MgO and ZnO: 64% off on average (our mark is 40%), and 12 are too large in size; 16 of 18 have the right sign. This missed our marks.", "The crystals' ionisation energies in HSE06, one-shot or self-consistent, against 9 from photoemission on oxides and GaN: 7% off on average (our mark is 10%), and 3 are too large in size; the changes between them are 71% off (mark 50%), and 24 of 27 go the right way. This missed our marks.", "A search with twice the effort, from another seed, found a lower form, by over 0.02 J/m², in 0 of 40 bare films that keep their phase. The largest gain was 0.00 J/m², or 0% of their mean surface energy.", "The records give the forms so found, but a film with no such start may have missed as much.", "In PBEsol, Quantum ESPRESSO's energies for each area differ from VASP's by 1.1% on average, in 82 of our bare films.", "On average over the 348 of our bare HfO2 films that had both, one-shot HSE06 differs from self-consistent HSE06 by 0.3% in the energy for each area, +0.05 eV (+0.6%) in the ionisation energy and +0.13 eV (+2.5%) in the gap.", "Another code, our DFT code, with its own PAW files, puts the polar, antipolar and tetragonal crystals' r²SCAN+rVV10 energies over the monoclinic's within 2.1 meV per cation of VASP's, and within 3.5%."], "thickness_at_the_crystal's_density_nm": 2.51, "r²SCAN+rVV10_phase": "Of the 134 bonds that its middle has as cut, it has broken 0, and it has made 0 new. As vectors they lie 0.02 Å from the crystal's. The coordination there is 6.8. So it keeps its phase.", "energies": {"about": "The film's energy over that of its crystal, for the area of its two faces, so it's their mean.", "surface_energy_J_per_m2": {"r²SCAN+rVV10": 1.484, "r²SCAN": 1.256, "PBEsol": 1.155, "LDA": 1.325, "one-shot HSE06": 1.111, "spread_as_percent_of_the_main_value": 25}, "the_compound's_usual_phase": "monoclinic (P2₁/c)", "the_film's_energy_over_that_phase's_crystal_meV_per_cation": {"r²SCAN+rVV10": 252.1, "r²SCAN": 213.5, "PBEsol": 196.3, "LDA": 225.1, "one-shot HSE06": 188.7}}, "r²SCAN+rVV10_stress": {"principal_strains_percent": [-0.23, -0.91], "energy_gained_by_freeing_the_lattice_meV_per_cation": 3.5}, "levels_eV": {"the_top's_vacuum_over_the_bottom's": {"r²SCAN+rVV10": 0.0, "r²SCAN": 0.0, "PBEsol": 0.0, "LDA": 0.0}, "about_the_edges": "Against the vacuum beside each face. The film's own edges are its last filled and first empty levels, wherever in the film they lie. The crystal's edges are those of the bulk, placed by the mean potential at the middle layers' cations, so they leave out surface states and confinement.", "the_film's_own_edges": {"r²SCAN+rVV10": {"top": {"ionisation_energy": 6.88, "electron_affinity": 2.75}, "bottom": {"ionisation_energy": 6.88, "electron_affinity": 2.75}, "gap": 4.13}, "one-shot HSE06": {"top": {"ionisation_energy": 7.63, "electron_affinity": 2.29}, "bottom": {"ionisation_energy": 7.63, "electron_affinity": 2.29}, "gap": 5.34}}, "the_crystal's_edges": {"r²SCAN+rVV10": {"top": {"ionisation_energy": 7.29, "electron_affinity": 2.73}, "bottom": {"ionisation_energy": 7.29, "electron_affinity": 2.73}, "gap": 4.56}, "one-shot HSE06": {"top": {"ionisation_energy": 8.02, "electron_affinity": 2.27}, "bottom": {"ionisation_energy": 8.02, "electron_affinity": 2.27}, "gap": 5.75}}}, "r²SCAN+rVV10_structure": {"about": "Coordinations are Hoppe's effective ones, with their weighted bond lengths. An anion's charge is Bader's, with its hydrogens'. A face's anions are those down to 1.2 Å under its outer layer of cations.", "space_group_within_0.05_A": "P-1", "its_cut_leaves_two_like_faces": true, "the_crystal": {"coordination": 6.8, "bond_A": 2.125, "bader_charge_e": 2.65, "anions": ["4 O on 3 cations at 2.08 Å, -1.30 e", "4 O on 4 cations at 2.19 Å, -1.35 e"]}, "layers_of_cations_from_the_top": {"coordination": [5.9, 6.8, 6.8, 6.8, 6.8, 6.8, 6.8, 5.9], "bond_A": [2.102, 2.121, 2.121, 2.121, 2.121, 2.121, 2.121, 2.102], "bader_charge_e": [2.62, 2.65, 2.65, 2.65, 2.65, 2.65, 2.65, 2.62]}, "spacings_between_them_A": [3.161, 3.15, 3.148, 3.147, 3.148, 3.15, 3.16], "their_changes_from_the_crystal's_percent": [0.8, 0.5, 0.4, 0.4, 0.4, 0.5, 0.8], "each_face's_anions_and_any_foreign_ones_inside": {"top": ["1 O on 2 cations at 1.97 Å, -1.21 e", "4 O on 3 cations at 2.13 Å, -1.33 e", "2 O on 4 cations at 2.18 Å, -1.35 e"], "bottom": ["1 O on 2 cations at 1.97 Å, -1.21 e", "4 O on 3 cations at 2.13 Å, -1.33 e", "2 O on 4 cations at 2.18 Å, -1.35 e"]}, "cell_A": [[6.633, 0.008, 0.0], [3.2, 6.496, 0.0], [0.0, 0.0, 38.5]], "fractional_positions": {"O": "0.8641 0.1156 0.8187; 0.2412 0.2470 0.8075; 0.7740 0.7616 0.8044; 0.4747 0.4289 0.7959; 0.2045 0.7905 0.7871; 0.8841 0.4340 0.7682; 0.4370 0.9609 0.7625; 0.7853 0.0951 0.7536; 0.1836 0.4965 0.7375; 0.5393 0.6111 0.7276; 0.0924 0.1392 0.7214; 0.7806 0.7856 0.7109; 0.4991 0.1628 0.6976; 0.1869 0.8070 0.6877; 0.7417 0.3366 0.6815; 0.0996 0.4604 0.6721; 0.4908 0.8521 0.6551; 0.8439 0.9810 0.6455; 0.4015 0.5073 0.6394; 0.0862 0.1550 0.6296; 0.8066 0.5281 0.6157; 0.4917 0.1754 0.6058; 0.0490 0.7021 0.6000; 0.4007 0.8318 0.5902; 0.7980 0.2171 0.5732; 0.1497 0.3466 0.5636; 0.7071 0.8736 0.5577; 0.3924 0.5209 0.5481; 0.1120 0.8942 0.5337; 0.7973 0.5415 0.5241; 0.3548 0.0682 0.5181; 0.7064 0.1983 0.5084; 0.1038 0.5827 0.4916; 0.4555 0.7127 0.4819; 0.0130 0.2396 0.4759; 0.6982 0.8868 0.4663; 0.4178 0.2601 0.4519; 0.1031 0.9074 0.4423; 0.6605 0.4344 0.4364; 0.0123 0.5638 0.4268; 0.4094 0.9492 0.4098; 0.7612 0.0789 0.4000; 0.3185 0.6057 0.3942; 0.0036 0.2529 0.3843; 0.7240 0.6261 0.3704; 0.4087 0.2738 0.3606; 0.9663 0.8000 0.3545; 0.3194 0.9290 0.3449; 0.7105 0.3206 0.3278; 0.0685 0.4444 0.3184; 0.6233 0.9741 0.3123; 0.3111 0.6182 0.3024; 0.0295 0.9955 0.2891; 0.7178 0.6418 0.2786; 0.2709 0.1698 0.2724; 0.6265 0.2847 0.2625; 0.0251 0.6855 0.2464; 0.3732 0.8199 0.2375; 0.9262 0.3468 0.2318; 0.6058 0.9903 0.2129; 0.3357 0.3518 0.2040; 0.0363 0.0192 0.1956; 0.5691 0.5339 0.1925; 0.9461 0.6653 0.1813", "Hf": "0.6057 0.1033 0.7957; 0.1201 0.5462 0.7885; 0.0695 0.1065 0.7811; 0.5593 0.6556 0.7809; 0.9026 0.4709 0.7134; 0.4210 0.9263 0.7073; 0.8573 0.0255 0.7022; 0.3827 0.4737 0.6949; 0.2056 0.8425 0.6318; 0.7307 0.2887 0.6247; 0.1629 0.3937 0.6202; 0.6871 0.8410 0.6137; 0.5110 0.2080 0.5499; 0.0359 0.6554 0.5432; 0.4684 0.7598 0.5387; 0.9938 0.2068 0.5317; 0.8164 0.5742 0.4683; 0.3418 0.0211 0.4613; 0.7742 0.1256 0.4568; 0.2992 0.5730 0.4501; 0.1231 0.9401 0.3863; 0.6472 0.3874 0.3797; 0.0795 0.4923 0.3752; 0.6047 0.9385 0.3682; 0.4275 0.3073 0.3051; 0.9529 0.7556 0.2978; 0.3892 0.8547 0.2927; 0.9075 0.3102 0.2866; 0.2510 0.1252 0.2191; 0.7408 0.6744 0.2188; 0.6902 0.2347 0.2115; 0.2046 0.6774 0.2043"}}, "run_times": ["a crystal's r²SCAN+rVV10 relaxation in VASP, with steps from PET-MAD (12 atoms): 473 s on 16 vCPUs (AMD EPYC).", "a search of the faces with the learned potential PET-MAD, 2 runs (96 atoms): 219 to 461 s each on 16 vCPUs (AMD EPYC, Intel Xeon).", "a film's r²SCAN+rVV10 relaxation in VASP, with steps from PET-MAD, 2 runs (96 atoms): 1,197 to 1,383 s each on 32 vCPUs (Intel Xeon).", "relaxations with the learned potential PET-MAD (96 atoms): 72 s on 8 vCPUs (Intel Xeon).", "a film's single points in VASP, in r²SCAN+rVV10, r²SCAN, PBEsol and the LDA, with Bader's charges by critic2 (96 atoms): 1,647 s on 32 vCPUs (Intel Xeon).", "a film's one-shot HSE06 single point in VASP, after one in r²SCAN+rVV10 (96 atoms): 2,489 s on 32 vCPUs (AMD EPYC).", "a crystal's single points in VASP, in r²SCAN+rVV10, r²SCAN, PBEsol and the LDA, with Bader's charges by critic2 (12 atoms): 213 s on 8 vCPUs (AMD EPYC).", "a crystal's one-shot HSE06 single point in VASP, after one in r²SCAN+rVV10, 2 runs (12 atoms): 135 to 283 s each on 8 vCPUs (AMD EPYC).", "a crystal's single points in VASP, in r²SCAN+rVV10, r²SCAN, PBEsol and the LDA, with Bader's charges by critic2 (12 atoms): 176 s on 16 vCPUs (AMD EPYC)."]}